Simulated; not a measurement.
{"formula": "RhPt6Zn", "space_group": "P4/mmm", "property": "plasma frequency and Fermi velocity", "method": {"name": "r²SCAN", "program": "The DFT code and BoltzTraP2 26.3.1", "known_error": "In our tests on 28 metals, its plasma frequencies missed the measured ones by 13% in the median and were mostly too high, most of all in the magnets Fe and FeSn, at 1.7 and 2.6 times the measured."}, "notes": ["BoltzTraP2 interpolated the bands from 7140 irreducible k-points. The sums over the Fermi surface are at 300 K, without spin–orbit coupling. The plasma frequency is Drude's, unscreened. All electrons are taken to have one mean free path λ, which isn't calculated. Correlations that make electrons heavier are left out.", "These are the figures of the magnetic order that is given, and can change much with that order.", "The remaining notes are on the crystal's structure and ground state.", "The magnetic orders were compared without spin–orbit coupling, which is strong on Rh, and can change which is lowest.", "r²SCAN can give a metal moments that are too large, or that the real one lacks, and can choose the wrong order."], "values": {"plasma_frequency_eV": 5.51, "rms_fermi_velocity_1e5_m_per_s": 4.14, "resistivity_times_mean_free_path_1e-16_ohm_m2": 7.82, "lowest_plasma_frequency_eV": 4.83, "highest_plasma_frequency_eV": 5.82, "resistivity_times_mean_free_path_along_best_axis_1e-16_ohm_m2": 7.19, "resistivity_times_mean_free_path_along_worst_axis_1e-16_ohm_m2": 9.48, "spin_polarisation_of_current_percent": 17}, "structure": {"cell": {"a": 3.91, "c": 7.799}, "sites": [["Rh", "1a", 0, 0, 0], ["Pt", "1c", 0.5, 0.5, 0], ["Pt", "1d", 0.5, 0.5, 0.5], ["Pt", "4i", 0, 0.5, 0.2514], ["Zn", "1b", 0, 0, 0.5]], "relaxed_in": "r²SCAN", "starting_structure": "a calculated one from the Alexandria database"}, "ground_state": {"method": "r²SCAN", "program": "dft", "energy_above_hull_meV_per_atom": 14, "magnetic_order": "ferromagnetic"}, "notes_on_the_results": {"notes": ["The plasma frequency is 5.82 eV in the ab plane and 4.83 along c, with a root mean square of 5.51.", "The resistivity times λ is 7.19 × 10⁻¹⁶ Ω m² in the ab plane and 9.48 along c, with a harmonic mean of 7.82.", "The mean plasma frequency is 4.22 eV for the majority spin and 3.54 eV for the minority spin, which add in squares. In these sums the two spins have 0.45 and 0.56 states per eV and atom, with root-mean-square velocities of 4.77 and 3.56 × 10⁵ m/s. With one relaxation time, the current's spin polarisation is 17%, in favour of the majority spin."]}, "run_times": {"this_property": ["r²SCAN single point with band energies, 28 runs (8 atoms, 784 k-points, spin-polarised): from 16 s (bands at 72 k-points) to 27 s (bands at 320 k-points) on 16 vCPUs (AMD EPYC), summing to 11 min.", "BoltzTraP2, band interpolation and Boltzmann transport, 5 runs (8 atoms, 19 bands): from 15 s (168 irreducible k-points) to 1.8 min (2,736 irreducible k-points) on 4 vCPUs (AMD EPYC), summing to 3.1 min.", "BoltzTraP2, band interpolation and Boltzmann transport (8 atoms, 19 bands, 7,140 irreducible k-points): 7.1 min on 32 vCPUs (AMD EPYC).", "Together these used 6.9 vCPU-hours."]}}